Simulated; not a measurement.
{"material": "RhIn on N-terminated diamond(110)", "family": "contacts to diamond", "design": {"semiconductor": "diamond", "face": "(110)", "contact": "RhIn", "termination": "N"}, "name": "RhIn on N-terminated diamond(110)", "semiconductor": "diamond", "semiconductor_face": "(110)", "contact": "RhIn", "contact_structure": "relaxed from COD 1539275", "contact_space_group": "Pm-3m", "spin": "none, so any magnetic order is left out", "terminating_element": "N", "segregated_element": null, "method": "Periodic cells of alternating semiconductor and contact, each with two interfaces and its own orientation of the contact, which takes the strain. The learned potential PET-MAD chose each cell's endings and arrangement. Our DFT code then relaxed all but the semiconductor's middle in r²SCAN (PAW, 480 eV). A barrier joins r²SCAN's Fermi level to the bulk's HSE06 band edges through the electrostatic potential in that middle, with spin–orbit coupling in the valence edge. It and the interface energy are means of the cell's two interfaces. The interface energy is against the bulk semiconductor and the strained contact, whose strain energy is the learned potential's, at the chemical potentials given, which are in the middle of any range that is left free, and against the pure element for any added atoms. That with no reservoir has each cell at the potentials that favour it least, of those that the two crystals allow. A relaxation has settled once its forces are under 0.12 eV/Å and the next step promises under 0.03 eV, or once they are under 0.35 eV/Å and two steps have gained under 0.03 eV.", "check_against_measurements": {"summary": "This method failed its comparison with measurements on such contacts. Against published hole barriers of 38 contacts on bare or terminated diamond, it was 0.62 eV off (root mean square), and 0.31 eV too high on average. The difference between two contacts or terminations was 0.66 eV off, which ties with the 0.67 eV of predicting none. Compounds and interface energies are unchecked. That comparison came before terminated faces were made to keep their order, and a rerun of most of those cases was no better. The calculated gap is 5.30 eV, against a measured 5.47 (as quoted by Baumann and Nemanich, Journal of Applied Physics 83, 2072, 1998). So these values are this method's, and aren't known to be a real contact's.", "properties": {}}, "notes": ["with one cell, the barrier is that of the arrangement found, and another search could give a different one", "every interface is clean and at 0 K; the search lets the outer 3 to 4 Å of each crystal mix, which for a reactive metal can take up most or all of the contact, as that may be only 11 Å thick", "the search is short and can miss the lowest arrangement, and the barriers have no image lowering or band bending", "the k-mesh is shifted to leave out the zone's centre, so states at a band's very edge aren't sampled; a negative barrier means that the Fermi level lies in the band, and its size is rough", "VASP supplied the band edges' small steps from the k-mesh to the true extrema, and the spin–orbit shift", "each face has one terminating atom for each of its outer atoms, and the search favoured arrangements that keep that layer on it under the contact"], "electron_barrier_eV": 3.09, "hole_barrier_eV": 2.21, "hse06_band_gap_eV": 5.3, "interface_energy_J_per_m2": 5.94, "interface_energy_with_no_reservoir_J_per_m2": 6.33, "values_are": "means over the cells", "cells_without_a_result": 0, "barrier_standard_error_eV": 0.17, "barrier_standard_error_is": "from the 0.17 eV by which such a contact's cells usually scatter", "chemical_potentials_against_the_elements_eV": {"C": 0.0, "Rh": -0.52, "In": -0.52}, "cells": [{"contact_face": "(100)", "contact_strains_percent": [5.4, -0.6], "area_angstrom2": 53.8, "formula": "C168In25N24Rh20", "electron_barrier_eV": 3.09, "hole_barrier_eV": 2.21, "interface_energy_J_per_m2": 5.94, "k_mesh": [4, 4, 1], "largest_force_eV_per_angstrom": 0.105, "relaxation_settled": true, "thickest_mixed_layer_angstrom": 0.0, "contact_atoms": 45, "contact_atoms_over_3.6_angstrom_from_the_semiconductors": 37, "structure_from_the_learned_potential": {"lattice_angstrom": [[0.0, 7.121, 0.0], [-7.553, 0.0, 0.0], [0.731, 0.365, 35.835]], "species": ["In", "In", "In", "In", "In", "Rh", "Rh", "Rh", "Rh", "Rh", "In", "In", "In", "In", "In", "N", "N", "N", "N", "N", "N", "N", "N", "N", "N", "N", "N", "C", "C", "C", "C", "C", "C", "C", "C", "C", "C", "C", "C", "C", "C", "C", "C", "C", "C", "C", "C", "C", "C", "C", "C", "C", "C", "C", "C", "C", "C", "C", "C", "C", "C", "C", "C", "C", "C", "C", "C", "C", "C", "C", "C", "C", "C", "C", "C", "C", "C", "C", "C", "C", "C", "C", "C", "C", "C", "C", "C", "C", "C", "C", "C", "C", "C", "C", "C", "C", "C", "C", "C", "C", "C", "C", "C", "C", "C", "C", "C", "C", "C", "C", "C", "C", "C", "C", "C", "C", "C", "C", "C", "C", "C", "C", "C", "C", "C", "C", "C", "C", "C", "C", "C", "C", "C", "C", "C", "C", "C", "C", "C", "C", "C", "C", "C", "C", "C", "C", "C", "C", "C", "C", "C", "C", "C", "C", "C", "C", "C", "C", "C", "C", "C", "C", "C", "C", "C", "C", "C", "C", "C", "C", "C", "C", "C", "C", "C", "C", "C", "C", "C", "C", "C", "C", "C", "C", "C", "C", "C", "C", "C", "C", "C", "C", "C", "C", "C", "N", "N", "N", "N", "N", "N", "N", "N", "N", "N", "N", "N", "In", "In", "In", "In", "In", "Rh", "Rh", "Rh", "Rh", "Rh", "In", "In", "In", "In", "In", "Rh", "Rh", "Rh", "Rh", "Rh", "In", "In", "In", "In", "In", "Rh", "Rh", "Rh", "Rh", "Rh"], "cartesian_positions_angstrom": [[-6.903, 3.991, -16.059], [-0.866, 6.828, -16.033], [-5.386, 1.157, -16.033], [-2.383, 2.552, -16.015], [-3.869, 5.43, -16.013], [-0.162, 1.827, -14.434], [-6.094, 6.158, -14.435], [-1.645, 4.675, -14.431], [-4.61, 3.304, -14.43], [-3.126, 0.43, -14.343], [-6.903, 3.993, -13.016], [-0.799, 6.728, -12.904], [-5.461, 1.25, -12.901], [-3.898, 5.436, -12.798], [-2.355, 2.543, -12.796], [-0.323, 6.988, -10.713], [-5.982, 1.027, -10.714], [-4.081, 4.613, -10.699], [-2.219, 3.397, -10.698], [-1.23, 4.347, -10.616], [-5.066, 3.658, -10.618], [-7.5, 3.557, -10.609], [-6.34, 4.461, -10.608], [-3.717, 0.887, -10.584], [-4.968, 0.087, -10.592], [-2.586, 7.106, -10.59], [-1.342, 0.8, -10.592], [-0.088, 6.212, -9.487], [-6.21, 1.801, -9.487], [-7.509, 2.629, -9.46], [-6.343, 5.386, -9.456], [-3.864, 5.357, -9.458], [-2.44, 2.648, -9.46], [-3.73, 1.812, -9.436], [-2.572, 6.191, -9.435], [-4.996, 2.734, -9.428], [-1.3, 5.279, -9.432], [-1.232, 1.719, -9.416], [-5.066, 6.293, -9.412], [-0.009, 7.106, -8.205], [-6.29, 0.897, -8.206], [-2.513, 3.547, -8.192], [-3.784, 4.456, -8.19], [-7.548, 3.541, -8.182], [-6.306, 4.468, -8.179], [-1.27, 4.427, -8.175], [-5.03, 3.58, -8.168], [-3.77, 0.903, -8.17], [-5.046, 0.019, -8.156], [-1.248, 0.87, -8.158], [-2.522, 7.1, -8.169], [-7.555, 6.231, -6.923], [-6.295, 1.778, -6.927], [-2.521, 2.664, -6.915], [-3.782, 5.344, -6.918], [-7.548, 2.666, -6.918], [-1.256, 5.331, -6.919], [-6.303, 5.345, -6.915], [-5.041, 2.676, -6.912], [-3.78, 1.782, -6.916], [-5.042, 6.236, -6.909], [-1.257, 1.776, -6.909], [-2.521, 6.221, -6.912], [-0.006, 0.002, -5.66], [-2.516, 3.562, -5.658], [-3.775, 4.449, -5.661], [-6.298, 0.886, -5.664], [-6.297, 4.453, -5.655], [0.001, 3.566, -5.662], [-5.036, 0.004, -5.656], [-1.259, 4.447, -5.659], [-3.779, 0.893, -5.655], [-5.039, 3.569, -5.657], [-1.264, 0.888, -5.654], [-2.521, -0.001, -5.657], [-2.52, 2.668, -4.399], [0.003, 6.23, -4.401], [-3.777, 1.78, -4.398], [-5.036, 6.232, -4.402], [-3.778, 5.342, -4.401], [-5.035, 2.67, -4.403], [-7.555, 2.673, -4.407], [-1.26, 1.782, -4.399], [-6.294, 5.343, -4.4], [-2.52, 6.229, -4.401], [-6.297, 1.784, -4.405], [-1.258, 5.344, -4.403], [0.0, 0.0, -3.147], [-1.259, 4.451, -3.147], [0.0, 3.561, -3.147], [-1.259, 0.89, -3.147], [-5.036, 0.0, -3.147], [-6.294, 4.451, -3.147], [-5.036, 3.561, -3.147], [-6.294, 0.89, -3.147], [-2.518, 0.0, -3.147], [-3.777, 4.451, -3.147], [-2.518, 3.561, -3.147], [-3.777, 0.89, -3.147], [-6.294, 1.78, -1.888], [0.0, 6.231, -1.888], [-6.294, 5.341, -1.888], [0.0, 2.67, -1.888], [-3.777, 1.78, -1.888], [-5.036, 6.231, -1.888], [-3.777, 5.341, -1.888], [-5.036, 2.67, -1.888], [-1.259, 1.78, -1.888], [-2.518, 6.231, -1.888], [-1.259, 5.341, -1.888], [-2.518, 2.67, -1.888], [-5.036, 3.561, -0.629], [-6.294, 0.89, -0.629], [-5.036, 0.0, -0.629], [-6.294, 4.451, -0.629], [-2.518, 3.561, -0.629], [-3.777, 0.89, -0.629], [-2.518, 0.0, -0.629], [-3.777, 4.451, -0.629], [0.0, 3.561, -0.629], [-1.259, 0.89, -0.629], [0.0, 0.0, -0.629], [-1.259, 4.451, -0.629], [-3.777, 5.341, 0.629], [-5.036, 2.67, 0.629], [-3.777, 1.78, 0.629], [-5.036, 6.231, 0.629], [-1.259, 5.341, 0.629], [-2.518, 2.67, 0.629], [-1.259, 1.78, 0.629], [-2.518, 6.231, 0.629], [-6.294, 5.341, 0.629], [-7.553, 2.67, 0.629], [-6.294, 1.78, 0.629], [-7.553, 6.231, 0.629], [-2.518, 0.0, 1.888], [-3.777, 4.451, 1.888], [-2.518, 3.561, 1.888], [-3.777, 0.89, 1.888], [0.0, 0.0, 1.888], [-1.259, 4.451, 1.888], [0.0, 3.561, 1.888], [-1.259, 0.89, 1.888], [-5.036, 0.0, 1.888], [-6.294, 4.451, 1.888], [-5.036, 3.561, 1.888], [-6.294, 0.89, 1.888], [-1.259, 1.78, 3.147], [-2.518, 6.231, 3.147], [-1.259, 5.341, 3.147], [-2.518, 2.67, 3.147], [-6.294, 1.78, 3.147], [-7.553, 6.231, 3.147], [-6.294, 5.341, 3.147], [-7.553, 2.67, 3.147], [-3.777, 1.78, 3.147], [-5.036, 6.231, 3.147], [-3.777, 5.341, 3.147], [-5.036, 2.67, 3.147], [-6.294, 0.888, 4.4], [-1.259, 0.894, 4.398], [-5.035, 3.56, 4.397], [-2.522, 0.004, 4.404], [-3.773, 4.449, 4.399], [-7.552, 3.564, 4.4], [-1.261, 4.456, 4.405], [-5.032, 7.117, 4.402], [-6.298, 4.448, 4.406], [-3.773, 0.889, 4.409], [0.003, 0.003, 4.406], [-2.522, 3.565, 4.409], [-1.267, 1.8, 5.647], [-6.295, 1.764, 5.657], [-5.022, 2.654, 5.645], [-1.252, 5.367, 5.654], [-5.041, 6.214, 5.656], [-7.545, 2.685, 5.656], [-2.526, 6.252, 5.67], [-3.769, 5.321, 5.666], [-6.283, 5.337, 5.677], [-0.004, 6.236, 5.676], [-2.508, 2.682, 5.688], [-3.783, 1.773, 5.688], [-1.286, 0.947, 6.901], [-5.011, 3.503, 6.9], [-5.071, 7.059, 6.916], [-1.217, 4.518, 6.914], [-6.343, 0.852, 6.923], [-7.505, 3.595, 6.923], [-6.215, 4.429, 6.94], [-0.081, 0.016, 6.946], [-3.73, 4.406, 6.947], [-2.567, 0.044, 6.953], [-2.427, 3.585, 6.975], [-3.865, 0.871, 6.968], [-1.179, 1.868, 8.079], [-5.114, 2.583, 8.074], [-7.491, 2.676, 8.074], [-6.36, 1.778, 8.071], [-5.009, 6.129, 8.101], [-1.29, 5.44, 8.109], [-3.727, 5.333, 8.098], [-2.568, 6.233, 8.097], [-5.994, 5.18, 8.177], [-0.308, 6.393, 8.189], [-2.195, 2.802, 8.197], [-4.095, 1.65, 8.192], [-6.156, 4.335, 10.275], [-0.145, 0.11, 10.276], [-1.709, 3.048, 10.382], [-4.592, 1.395, 10.384], [-3.152, 5.782, 10.502], [-6.922, 2.22, 11.824], [-0.855, 5.096, 11.914], [-5.442, 6.465, 11.918], [-2.336, 0.826, 11.919], [-3.96, 3.616, 11.923], [-0.115, 0.098, 13.494], [-6.182, 4.34, 13.495], [-1.632, 2.946, 13.513], [-4.665, 1.494, 13.514], [-3.148, 5.782, 13.54], [-0.872, 5.071, 15.088], [-6.925, 2.218, 15.083], [-5.422, 6.488, 15.089], [-3.914, 3.638, 15.092], [-2.38, 0.8, 15.094], [-0.126, 0.081, 16.656], [-6.171, 4.355, 16.655], [-4.66, 1.508, 16.657], [-3.148, 5.782, 16.66], [-1.64, 2.935, 16.658], [-0.892, 5.064, 18.227], [-6.936, 2.214, 18.221], [-5.402, 6.496, 18.224], [-3.895, 3.647, 18.226], [-2.391, 0.795, 18.231]]}, "structure_relaxed_in_r2scan": {"lattice_angstrom": [[0.0, 7.121, 0.0], [-7.553, 0.0, 0.0], [0.74, 0.362, 35.797]], "species": ["In", "In", "In", "In", "In", "Rh", "Rh", "Rh", "Rh", "Rh", "In", "In", "In", "In", "In", "N", "N", "N", "N", "N", "N", "N", "N", "N", "N", "N", "N", "C", "C", "C", "C", "C", "C", "C", "C", "C", "C", "C", "C", "C", "C", "C", "C", "C", "C", "C", "C", "C", "C", "C", "C", "C", "C", "C", "C", "C", "C", "C", "C", "C", "C", "C", "C", "C", "C", "C", "C", "C", "C", "C", "C", "C", "C", "C", "C", "C", "C", "C", "C", "C", "C", "C", "C", "C", "C", "C", "C", "C", "C", "C", "C", "C", "C", "C", "C", "C", "C", "C", "C", "C", "C", "C", "C", "C", "C", "C", "C", "C", "C", "C", "C", "C", "C", "C", "C", "C", "C", "C", "C", "C", "C", "C", "C", "C", "C", "C", "C", "C", "C", "C", "C", "C", "C", "C", "C", "C", "C", "C", "C", "C", "C", "C", "C", "C", "C", "C", "C", "C", "C", "C", "C", "C", "C", "C", "C", "C", "C", "C", "C", "C", "C", "C", "C", "C", "C", "C", "C", "C", "C", "C", "C", "C", "C", "C", "C", "C", "C", "C", "C", "C", "C", "C", "C", "C", "C", "C", "C", "C", "C", "C", "C", "C", "C", "C", "C", "N", "N", "N", "N", "N", "N", "N", "N", "N", "N", "N", "N", "In", "In", "In", "In", "In", "Rh", "Rh", "Rh", "Rh", "Rh", "In", "In", "In", "In", "In", "Rh", "Rh", "Rh", "Rh", "Rh", "In", "In", "In", "In", "In", "Rh", "Rh", "Rh", "Rh", "Rh"], "cartesian_positions_angstrom": [[-6.912, 3.998, -16.055], [-0.871, 6.825, -16.023], [-5.393, 1.166, -16.024], [-2.397, 2.559, -16.007], [-3.873, 5.436, -16.008], [-0.184, 1.835, -14.454], [-6.086, 6.161, -14.455], [-1.66, 4.692, -14.438], [-4.615, 3.301, -14.438], [-3.13, 0.436, -14.346], [-6.912, 3.998, -13.042], [-0.775, 6.735, -12.898], [-5.494, 1.258, -12.899], [-3.894, 5.445, -12.782], [-2.374, 2.548, -12.78], [-0.354, 6.939, -10.742], [-5.943, 1.073, -10.742], [-4.107, 4.672, -10.727], [-2.186, 3.339, -10.727], [-1.227, 4.324, -10.635], [-5.066, 3.688, -10.635], [-7.498, 3.551, -10.607], [-6.35, 4.459, -10.605], [-3.706, 0.889, -10.574], [-4.957, 0.112, -10.601], [-2.588, 7.12, -10.574], [-1.339, 0.778, -10.603], [-0.102, 6.198, -9.505], [-6.192, 1.812, -9.505], [-7.503, 2.625, -9.461], [-6.345, 5.386, -9.46], [-3.873, 5.375, -9.476], [-2.422, 2.636, -9.477], [-3.724, 1.817, -9.438], [-2.572, 6.193, -9.437], [-4.989, 2.753, -9.436], [-1.306, 5.258, -9.436], [-1.225, 1.701, -9.418], [-5.07, 6.31, -9.418], [-0.007, 7.106, -8.211], [-6.288, 0.904, -8.211], [-2.512, 3.548, -8.202], [-3.783, 4.463, -8.201], [-7.545, 3.538, -8.181], [-6.304, 4.472, -8.18], [-1.272, 4.421, -8.173], [-5.023, 3.59, -8.173], [-3.77, 0.912, -8.165], [-5.05, 0.03, -8.163], [-1.244, 0.86, -8.163], [-2.525, 7.1, -8.166], [-7.552, 6.225, -6.934], [-6.297, 1.786, -6.934], [-2.52, 2.666, -6.928], [-3.775, 5.346, -6.927], [-7.551, 2.666, -6.92], [-1.259, 5.331, -6.922], [-6.297, 5.346, -6.92], [-5.036, 2.68, -6.922], [-3.775, 1.785, -6.912], [-5.036, 6.24, -6.918], [-1.258, 1.772, -6.918], [-2.519, 6.227, -6.914], [0.001, -0.0, -5.671], [-2.517, 3.562, -5.668], [-3.777, 4.451, -5.668], [-6.295, 0.89, -5.67], [-6.295, 4.452, -5.663], [0.0, 3.56, -5.662], [-5.037, 0.001, -5.661], [-1.258, 4.449, -5.663], [-3.778, 0.891, -5.658], [-5.036, 3.563, -5.663], [-1.257, 0.888, -5.66], [-2.517, -0.0, -5.658], [-2.518, 2.671, -4.407], [0.0, 6.231, -4.408], [-3.776, 1.782, -4.403], [-5.036, 6.232, -4.404], [-3.777, 5.341, -4.407], [-5.036, 2.671, -4.406], [-7.553, 2.669, -4.405], [-1.26, 1.78, -4.404], [-6.295, 5.343, -4.405], [-2.518, 6.23, -4.404], [-6.294, 1.781, -4.408], [-1.258, 5.341, -4.405], [0.0, 0.0, -3.147], [-1.259, 4.451, -3.147], [0.0, 3.561, -3.147], [-1.259, 0.89, -3.147], [-5.036, 0.0, -3.147], [-6.294, 4.451, -3.147], [-5.036, 3.561, -3.147], [-6.294, 0.89, -3.147], [-2.518, 0.0, -3.147], [-3.777, 4.451, -3.147], [-2.518, 3.561, -3.147], [-3.777, 0.89, -3.147], [-6.294, 1.78, -1.888], [0.0, 6.231, -1.888], [-6.294, 5.341, -1.888], [0.0, 2.67, -1.888], [-3.777, 1.78, -1.888], [-5.036, 6.231, -1.888], [-3.777, 5.341, -1.888], [-5.036, 2.67, -1.888], [-1.259, 1.78, -1.888], [-2.518, 6.231, -1.888], [-1.259, 5.341, -1.888], [-2.518, 2.67, -1.888], [-5.036, 3.561, -0.629], [-6.294, 0.89, -0.629], [-5.036, 0.0, -0.629], [-6.294, 4.451, -0.629], [-2.518, 3.561, -0.629], [-3.777, 0.89, -0.629], [-2.518, 0.0, -0.629], [-3.777, 4.451, -0.629], [0.0, 3.561, -0.629], [-1.259, 0.89, -0.629], [0.0, 0.0, -0.629], [-1.259, 4.451, -0.629], [-3.777, 5.341, 0.629], [-5.036, 2.67, 0.629], [-3.777, 1.78, 0.629], [-5.036, 6.231, 0.629], [-1.259, 5.341, 0.629], [-2.518, 2.67, 0.629], [-1.259, 1.78, 0.629], [-2.518, 6.231, 0.629], [-6.294, 5.341, 0.629], [-7.553, 2.67, 0.629], [-6.294, 1.78, 0.629], [-7.553, 6.231, 0.629], [-2.518, 0.0, 1.888], [-3.777, 4.451, 1.888], [-2.518, 3.561, 1.888], [-3.777, 0.89, 1.888], [0.0, 0.0, 1.888], [-1.259, 4.451, 1.888], [0.0, 3.561, 1.888], [-1.259, 0.89, 1.888], [-5.036, 0.0, 1.888], [-6.294, 4.451, 1.888], [-5.036, 3.561, 1.888], [-6.294, 0.89, 1.888], [-1.259, 1.78, 3.147], [-2.518, 6.231, 3.147], [-1.259, 5.341, 3.147], [-2.518, 2.67, 3.147], [-6.294, 1.78, 3.147], [-7.553, 6.231, 3.147], [-6.294, 5.341, 3.147], [-7.553, 2.67, 3.147], [-3.777, 1.78, 3.147], [-5.036, 6.231, 3.147], [-3.777, 5.341, 3.147], [-5.036, 2.67, 3.147], [-6.296, 0.884, 4.397], [-1.261, 0.897, 4.402], [-5.033, 3.553, 4.403], [-2.52, 0.004, 4.404], [-3.774, 4.447, 4.404], [-7.552, 3.567, 4.398], [-1.26, 4.458, 4.405], [-5.034, 7.113, 4.405], [-6.295, 4.446, 4.411], [-3.774, 0.886, 4.415], [0.001, 0.004, 4.411], [-2.522, 3.565, 4.416], [-1.272, 1.809, 5.647], [-6.302, 1.758, 5.649], [-5.022, 2.641, 5.647], [-1.245, 5.369, 5.656], [-5.049, 6.202, 5.655], [-7.546, 2.692, 5.649], [-2.525, 6.251, 5.664], [-3.768, 5.32, 5.665], [-6.289, 5.329, 5.685], [-0.006, 6.243, 5.685], [-2.51, 2.682, 5.693], [-3.785, 1.767, 5.694], [-1.294, 0.967, 6.902], [-5.0, 3.483, 6.901], [-5.082, 7.038, 6.918], [-1.213, 4.532, 6.919], [-6.348, 0.853, 6.921], [-7.499, 3.599, 6.92], [-6.198, 4.417, 6.96], [-0.095, 0.034, 6.96], [-3.725, 4.406, 6.944], [-2.569, 0.044, 6.943], [-2.416, 3.592, 6.986], [-3.878, 0.858, 6.988], [-1.179, 1.891, 8.084], [-5.116, 2.56, 8.084], [-7.483, 2.672, 8.057], [-6.366, 1.78, 8.057], [-5.004, 6.106, 8.118], [-1.29, 5.468, 8.118], [-3.721, 5.333, 8.088], [-2.573, 6.239, 8.088], [-5.962, 5.12, 8.211], [-0.332, 6.453, 8.21], [-2.164, 2.852, 8.224], [-4.13, 1.598, 8.224], [-6.165, 4.335, 10.264], [-0.132, 0.11, 10.265], [-1.732, 3.044, 10.382], [-4.567, 1.4, 10.381], [-3.148, 5.781, 10.526], [-6.927, 2.222, 11.828], [-0.848, 5.088, 11.921], [-5.445, 6.478, 11.922], [-2.323, 0.825, 11.937], [-3.975, 3.618, 11.94], [-0.109, 0.1, 13.492], [-6.186, 4.344, 13.492], [-1.634, 2.954, 13.507], [-4.665, 1.492, 13.508], [-3.147, 5.782, 13.54], [-0.876, 5.073, 15.076], [-6.933, 2.221, 15.073], [-5.413, 6.494, 15.076], [-3.928, 3.637, 15.08], [-2.369, 0.806, 15.08], [-0.12, 0.079, 16.641], [-6.173, 4.359, 16.639], [-4.659, 1.51, 16.641], [-3.146, 5.783, 16.643], [-1.646, 2.941, 16.641], [-0.89, 5.067, 18.207], [-6.948, 2.214, 18.202], [-5.39, 6.504, 18.203], [-3.906, 3.647, 18.206], [-2.384, 0.799, 18.209]]}}], "notes_on_the_results": {"notes": ["the search could add or remove atoms at the chemical potentials given, as if from a reservoir, and the interface energy includes what that gained; had the two crystals been their only source, with pure elements left over, the same cells would give 6.33 J/m², or less if those elements reacted in turn"]}, "run_times": ["structure search with the learned potential PET-MAD, 2 runs (110 to 237 atoms): 495 to 1,186 s each on 16 vCPUs (AMD EPYC, Intel Xeon).", "r²SCAN relaxation in our DFT code (237 atoms): 676 s on 16 vCPUs (Intel Xeon).", "r²SCAN single point in our DFT code (237 atoms): 890 s on 16 vCPUs (Intel Xeon)."]}